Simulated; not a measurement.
{"formula": "Hf6RhSn2", "space_group": "P-62m", "property": "relaxed structure and formation energy", "method": {"name": "r²SCAN", "program": "dft", "known_error": "On alloys and other crystals with few anions or none in our tests, it missed measured formation enthalpies by 0.05 eV per atom and volumes by 1.5% on average. Its competing phases and elements may have used any of our builds. Put on one zero, their energies agreed within 0.13 meV per atom in nine of ten, but about one magnetic run in fifty ended in another state."}, "notes": ["A learned potential took the relaxation's first steps, and DFT finished it. No distortion of lower symmetry was looked for, except any that an order of spins or orbitals brings, so the crystal may be unstable against one.", "The values with spin–orbit coupling rest on a further run, with no atom moved. All the others leave it out.", "The hull is built from a list of measured and predicted phases of these elements, in the same method. Most of those were relaxed by a learned potential and then loosely by DFT, which in a few left the potential's cell as it was.", "In our tests the cohesive energies of 22 transition metals missed by 0.4 eV per atom on average, and a compound carries its elements' errors in proportion.", "The states at the Fermi level are averaged over about 0.1 eV.", "A label such as Hf1 counts that element's sites, in the structure's order.", "The formation energy is relative to hcp Hf, fcc Rh and grey Sn.", "Our list of phases has no other structure of this formula, so none was compared.", "r²SCAN puts grey tin, the reference for Sn, about 0.1 eV per atom too far below white tin, the metal (against the real difference in Mehl et al., arXiv:2010.07168). So a metal's formation energy can be about 0.1 eV too high for each Sn atom, as our fit to measured intermetallics also finds, with a wide scatter. That changes its energy above the hull only where elemental Sn is a competing phase."], "structure": {"cell": {"a": 8.003, "c": 3.419}, "sites": [["Hf", "3f", 0.3953, 0, 0], ["Hf", "3g", 0.7482, 0, 0.5], ["Rh", "1a", 0, 0, 0], ["Sn", "2d", "1/3", "2/3", 0.5]], "relaxed_in": "r²SCAN", "before_relaxation": {"source": "a calculated one from the Alexandria database", "space_group": "P-62m", "cell": {"a": 8.007, "c": 3.455}, "sites": [["Hf", "3f", 0.3948, 0, 0], ["Hf", "3g", 0.7476, 0, 0.5], ["Rh", "1a", 0, 0, 0], ["Sn", "2d", "1/3", "2/3", 0.5]]}}, "values": {"formation_energy_eV_per_atom": -0.498, "energy_above_hull_meV_per_atom": 0, "cohesive_energy_eV_per_atom": 6.07, "band_gap_eV": 0.0, "states_at_fermi_level_per_eV_per_atom": 0.61, "unenhanced_sommerfeld_coefficient_mJ_per_K2_per_mol_of_atoms": 1.45, "density_g_per_cm3": 12.36, "volume_Å3_per_atom": 21.07, "magnetic_order": "none", "formation_energy_with_spin_orbit_eV_per_atom": -0.501, "band_gap_with_spin_orbit_eV": 0.0, "states_at_fermi_level_with_spin_orbit_per_eV_per_atom": 0.63, "dimensions_of_bonding": 3, "is_polar": false, "nearest_neighbours_Å": {"Hf–Rh": 2.64, "Hf–Sn": 2.99}, "neighbours": {"Hf1": "4 Sn at 2.99 Å, 1 Rh at 3.16 Å and 8 Hf (4 at 3.26, 2 at 3.30 and 2 at 3.42 Å)", "Hf2": "2 Rh at 2.64 Å (81° apart), 2 Sn at 3.05 Å and 10 Hf at 3.26 to 3.49 Å", "Rh": "9 Hf (6 at 2.64 and 3 at 3.16 Å)", "Sn": "9 Hf (6 at 2.99 and 3 at 3.05 Å) and 2 Sn at 3.42 Å"}, "shortest_distances_of_other_pairs_Å": {"Rh–Rh": 3.42}, "lowest_mixture_of_other_formulas": [{"formula": "Hf5Sn3", "space_group": "P6_3/mcm", "share_of_atoms": 0.593, "formation_energy_eV_per_atom": -0.433, "structure_is_from": "the Materials Project"}, {"formula": "Hf2Rh", "space_group": "Fd-3m", "share_of_atoms": 0.333, "formation_energy_eV_per_atom": -0.639, "structure_is_from": "the Materials Project"}, {"formula": "Hf", "share_of_atoms": 0.074}], "energy_above_that_mixture_meV_per_atom": -28}, "notes_on_the_results": {"notes": ["The relaxed crystal is itself among the listed phases, one from Alexandria.", "No lower state came from starting with parallel or opposed spins."]}, "run_times": {"relaxation_and_ground_state": ["The learned potential PET-MAD, first guess at the structure, which DFT may not use (9 atoms): 10 s on 4 vCPUs (Intel Xeon).", "r²SCAN single point, 10 runs (9 atoms): from 12 s (250 k-points, light settings) to 86 s (250 k-points, spin-polarised, light settings) on 4 vCPUs (Intel Xeon), summing to 5.9 min.", "r²SCAN single point, 2 runs (18 atoms, spin-polarised, light settings): 16 s (5×5×5 k-mesh) and 64 s (180 k-points) on 16 vCPUs.", "r²SCAN relaxation (9 atoms, 275 k-points, 5 steps): 42 s on 4 vCPUs (Intel Xeon).", "r²SCAN relaxation (9 atoms, 686 k-points, 4 steps): 19 s on 16 vCPUs (AMD EPYC).", "r²SCAN single point with band energies (9 atoms, 300 k-points, bands at 118 k-points): 16 s on 16 vCPUs (Intel Xeon).", "r²SCAN single point with density of states (9 atoms, 144 k-points, 1,152-point k-mesh for the density of states): 40 s on 4 vCPUs (Intel Xeon).", "r²SCAN+SOC single point with density of states (9 atoms, 144 k-points, 1,152-point k-mesh for the density of states): 30 s on 16 vCPUs (AMD EPYC).", "Together these used 69 vCPU-minutes."]}}